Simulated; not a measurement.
{"formula": "ZrTaMn2Ir2Al2", "space_group": "P-4m2", "property": "altermagnetism and spin splitting", "method": {"name": "r²SCAN", "program": "The DFT code and BoltzTraP2 26.3.1", "known_error": "Its classing of a given order agreed with a second analysis for all 137 antiferromagnets in our tests, and r²SCAN overstated the largest splitting by 40% in the one metal that we set against photoemission (Yang et al., arXiv:2405.12575)."}, "notes": ["In the calculated order, spins are opposed in all of the Mn–Mn pairs at 4.37 Å and in none at 4.43 Å. The real crystal's pattern can be another.", "The remaining notes are on the crystal's structure and ground state.", "r²SCAN can give a metal moments that are too large, or that the real one lacks, and can choose the wrong order."], "values": {"is_altermagnet": true, "largest_spin_moment_within_a_sphere_μB": 3.55, "wave_type": "d", "mean_splitting_in_the_top_1_eV_of_filled_states_eV": 0.09, "mean_splitting_in_the_bottom_1_eV_of_empty_states_eV": 0.094, "largest_splitting_in_those_filled_states_eV": 0.572, "largest_spin_polarisation_of_a_current_percent": 6, "is_clearly_below_other_sorts_of_order": false, "best_other_order_less_best_altermagnet_meV_per_magnetic_atom": 1.2}, "structure": {"cell": {"a": 4.426, "c": 6.315}, "sites": [["Zr", "1a", 0, 0, 0], ["Ta", "1c", 0.5, 0.5, 0.5], ["Mn", "2g", 0, 0.5, 0.258], ["Ir", "2g", 0, 0.5, 0.7395], ["Al", "1b", 0.5, 0.5, 0], ["Al", "1d", 0, 0, 0.5]], "relaxed_in": "r²SCAN", "starting_structure": "a calculated one from the Open Quantum Materials Database"}, "ground_state": {"method": "r²SCAN", "program": "dft", "energy_above_hull_meV_per_atom": 85, "magnetic_order": "antiferromagnetic"}, "notes_on_the_results": {"notes": ["It is an altermagnet, of d-wave type. No translation or inversion takes one spin's atoms to the other's, but a fourfold rotoinversion does. So the two spins' bands are split, with a sign that changes across two surfaces through Γ. Of the orders that were searched, the best that isn't an altermagnet lies within 4 meV per Mn of it, which is too close to rank. The two oppose about the same shares of the near pairs of spins, so a list of orders by those shares may show them as one. An order that alternates from cell to cell is no altermagnet. For each of the 5 distinct ways to double the cell, the one that is most like this order was also run, with no atom moved from this order's own relaxed structure. The lowest of those, which alternates across the (110) planes, lies within 4 meV per Mn of it, which is too close to rank. The energy that is given for the best other order counts the lowest of the doubled cells too.", "The splittings leave out spin–orbit coupling, and are between each band and the same band of the other spin at its k-point. A mean splitting is over a mesh of 1,009 k-points that is skewed to keep off the planes where symmetry allows no splitting. The largest splitting found in the top 1 eV of the filled states is 0.57 eV, between −0.08 and +0.49 eV from the Fermi level, at a point near k = (0.5, 0, 0.36). Bands are paired in order of energy, which understates a splitting where they cross. By BoltzTraP2, at 300 K and with one relaxation time for both spins, a current is polarised by up to 6%, one way along [0 1 0] and the other way along [1 0 0]. Here k is in the reciprocal axes of the conventional cell."]}, "run_times": {"this_property": ["r²SCAN single point with band energies (8 atoms, 720 k-points, bands at 504 k-points, spin-polarised): 19 s on 16 vCPUs (AMD EPYC).", "BoltzTraP2, band interpolation and Boltzmann transport for one spin (8 atoms, 6 bands, 288 irreducible k-points): 3 s on 16 vCPUs (AMD EPYC).", "r²SCAN single point, 2 runs (spin-polarised): 61 s (8 atoms, 288 k-points) and 99 s (16 atoms, 144 k-points) on 4 vCPUs (Intel Xeon).", "r²SCAN single point, 4 runs (16 atoms, 144 k-points, spin-polarised): 11 to 76 s each on 16 vCPUs, summing to 2.7 min.", "Together these used 59 vCPU-minutes."]}}